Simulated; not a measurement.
{"formula": "Na3HoSi2O7", "space_group": "P6_3/m", "property": "Bader charges", "method": {"name": "r²SCAN, with Bader's analysis of the density", "program": "our DFT code", "known_error": "In our tests on ten compounds of lanthanides with 4f in the core, our DFT code's charge on the lanthanide was 0.03 to 0.08 e higher than VASP's, and no other element's differed by more."}, "notes": ["Sites are numbered by element in the order of the structure's list, and are given only where an element's atoms differ by 0.05 e or more.", "A Bader charge is not an oxidation state: in a salt it's usually smaller, and in an alloy it also counts how the atoms share the space.", "Our own script averages the atoms' charges, and gives any maximum of the density on a bond between two like atoms of a non-metal or metalloid to those atoms.", "The remaining notes are on the crystal's structure and ground state.", "Ho is calculated as trivalent, with its 4f electrons held in the core, so their moment and levels are left out. Its PAW file is pslibrary's, regenerated with an added f projector that was set by agreement with VASP.", "The gap in r²SCAN is usually too narrow, but the 4f levels that are left out, above all Pr's and Tb's, can really lie inside a wide gap, and make the real one narrower still."], "values": {"mean_charges_e": {"Na": 0.88, "Ho": 2.25, "Si": 3.31, "O": -1.65}, "charges_of_unlike_sites_e": {"O1": -1.72, "O2": -1.63, "O3": -1.63, "O4": -1.63}, "mean_basin_volumes_Å3": {"Na": 9.2, "Ho": 13.3, "Si": 2.8, "O": 17.9}}, "structure": {"cell": {"a": 9.393, "c": 13.703}, "sites": [["Na", "2b", 0, 0, 0], ["Na", "2c", "1/3", "2/3", 0.25], ["Na", "2d", "2/3", "1/3", 0.25], ["Na", "12i", 0.0144, 0.3311, 0.0878], ["Ho", "2a", 0, 0, 0.25], ["Ho", "4f", "1/3", "2/3", 0.0195], ["Si", "12i", 0.0183, 0.3457, 0.6406], ["O", "6h", 0.4174, 0.3153, 0.25], ["O", "12i", 0.0498, 0.8505, 0.1394], ["O", "12i", 0.1246, 0.6096, 0.1215], ["O", "12i", 0.1702, 0.44, 0.5645]], "relaxed_in": "r²SCAN", "starting_structure": "a measured one from the Crystallography Open Database"}, "ground_state": {"method": "r²SCAN", "program": "our DFT code", "energy_above_hull_meV_per_atom": 11, "magnetic_order_without_4f_moments": "none"}, "run_times": {"this_property": ["Our DFT code, r²SCAN single point with Bader charges (78 atoms, 48 k-points): 29 s on 16 vCPUs (AMD EPYC)."]}}